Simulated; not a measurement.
{"formula": "La5Mo2O12", "space_group": "P1", "property": "band gap and magnetic moments under pressure", "method": {"name": "r²SCAN+U (U = 2.7 eV on Mo), from cells of slightly less and more volume with the shape and atoms relaxed, at 0 K", "program": "dft", "known_error": "In our tests of r²SCAN on nine mostly stiff crystals without moments, the gap's dE/d ln V was on average 1.0 eV from the measured one and its dE/dP 7 meV per GPa, though a soft crystal's error per GPa can be many times that, and those tests say nothing of a magnet's slopes."}, "notes": ["The remaining notes are on the crystal's structure and ground state.", "The gap in r²SCAN+U may be too narrow, but a U on Mo or W can also open a gap in a crystal that is really a metal.", "r²SCAN+U can choose the wrong magnetic order, or give one to a crystal that really has none.", "With a U, an order of the d orbitals can distort a crystal far more than it really does."], "caution": "Some of these results are doubtful; see the notes after them.", "values": {"gap_slope_with_pressure_meV_per_GPa": -5.5, "gap_slope_with_log_volume_eV": 0.74, "least_direct_gap_slope_with_log_volume_eV": 0.67, "log_moment_slope_with_log_volume": 0.87, "hydrostatic_bulk_modulus_GPa": 135}, "structure": {"cell": {"a": 6.127, "b": 7.141, "c": 7.823, "alpha": 105.71, "beta": 90.06, "gamma": 115.33}, "sites": [["La", "1a", 0, 0, 0], ["La", "1a", 0.0043, 0.9998, 0.5273], ["La", "1a", 0.3819, 0.7656, 0.7167], ["La", "1a", 0.388, 0.7633, 0.1893], ["La", "1a", 0.6922, 0.3826, 0.8552], ["Mo", "1a", 0.4666, 0.3814, 0.359], ["Mo", "1a", 0.9382, 0.3821, 0.3531], ["O", "1a", 0.1005, 0.6964, 0.9384], ["O", "1a", 0.1214, 0.7045, 0.4385], ["O", "1a", 0.2001, 0.3802, 0.525], ["O", "1a", 0.2096, 0.3842, 0.1835], ["O", "1a", 0.2857, 0.0764, 0.2803], ["O", "1a", 0.2895, 0.0734, 0.7811], ["O", "1a", 0.5914, 0.6868, 0.4321], ["O", "1a", 0.5987, 0.6924, 0.9354], ["O", "1a", 0.6912, 0.3846, 0.541], ["O", "1a", 0.6982, 0.3781, 0.1764], ["O", "1a", 0.7858, 0.0676, 0.7757], ["O", "1a", 0.7995, 0.0592, 0.2827]], "relaxed_in": "r²SCAN+U (U = 2.7 eV on Mo)", "starting_structure": "a calculated one from the Alexandria database"}, "ground_state": {"method": "r²SCAN+U", "program": "dft", "energy_above_hull_meV_per_atom": 0, "band_gap_eV": 1.41, "magnetic_order": "antiferromagnetic"}, "notes_on_the_results": {"notes": ["With 2% less and more volume (steps of 0.02 in ln V), and the shape and atoms relaxed, in the same magnetic order, the pressure changes by +2.81 and −2.59 GPa, which is a bulk modulus of 135 GPa. Each 1% of volume changes a by 0.44%, b by 0.29% and c by 0.29%, and the angles too.", "The r²SCAN+U gap changes by −14 meV when squeezed and by +16 meV when stretched, so dE/d ln V is 0.74 eV and dE/dP is −5.5 meV per GPa.", "The least direct gap changes by −13 meV when squeezed and by +14 meV when stretched, so its dE/d ln V is 0.67 eV and its dE/dP is −5.0 meV per GPa.", "The integral of the spin density's size, which is 0.16 μB per atom, changes by −1.93% when squeezed and by +1.53% when stretched, so d ln m/d ln V is 0.87.", "A slope of under 1 eV in the volume is within the method's error, so even its sign is unsure.", "The remaining notes are on the crystal's structure and ground state.", "The crystal's structure is within 0.1 Å of space group C2.", "The crystal's relaxation began in space group C2/m with 19 atoms in the primitive cell, and didn't keep that symmetry.", "A U works against bonds between atoms of Mo or W, and favours moments in their place: in our tests with r²SCAN, it removed the pairs of MoO₂'s measured structure, and took the real La₂Mo₂O₇ from 9 to 67 meV per atom above the hull. Here such atoms have moments and lie near enough to bond, so those moments, the structure and any gap may be false, and the crystal may seem more stable than it is."]}, "run_times": {"this_property": ["r²SCAN+U relaxation in a fixed cell, 11 runs (38 atoms, 72 k-points, spin-polarised): from 88 s (1 step) to 6.9 min (8 steps) on 16 vCPUs (AMD EPYC), summing to 55 min.", "r²SCAN+U single point with band energies, 3 runs (38 atoms, 72 k-points, bands at 36 k-points, spin-polarised): 98 s to 2.2 min each on 16 vCPUs (AMD EPYC), summing to 5.6 min.", "Together these used 16 vCPU-hours."]}}